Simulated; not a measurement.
{"formula": "MgRh2Zn2", "space_group": "P4/mbm", "property": "Bader charges", "method": {"name": "r²SCAN, with Bader's analysis of the density", "program": "our DFT code", "known_error": "In our tests on over 100 crystals, our DFT code's and VASP's mean charges of an element differed by 0.01 e in the median, and by about 0.3 e at most, in perchlorates, where our DFT code's match a calculation with all the electrons."}, "notes": ["A Bader charge is not an oxidation state: in a salt it's usually smaller, and in an alloy it also counts how the atoms share the space.", "Our own script averages the atoms' charges, and gives any maximum of the density on a bond between two like atoms of a non-metal or metalloid to those atoms.", "Electrons between the atoms, as in an electride, count as an atom's unless the density has a maximum there."], "values": {"mean_charges_e": {"Mg": 1.6, "Rh": -0.91, "Zn": 0.11}, "mean_basin_volumes_Å3": {"Mg": 5.9, "Rh": 20.8, "Zn": 12.6}}, "structure": {"cell": {"a": 6.891, "c": 3.06}, "sites": [["Mg", "2a", 0, 0, 0], ["Rh", "4h", 0.1678, 0.6678, 0.5], ["Zn", "4g", 0.3709, 0.8709, 0]], "relaxed_in": "r²SCAN", "starting_structure": "a calculated one from the Alexandria database"}, "ground_state": {"method": "r²SCAN", "program": "our DFT code", "energy_above_hull_meV_per_atom": 46, "magnetic_order": "none"}, "run_times": {"this_property": ["Our DFT code, r²SCAN single point with Bader charges (10 atoms, 550 k-points): 28 s on 4 vCPUs (AMD EPYC)."]}}